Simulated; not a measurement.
{"formula": "Na2YbP2O7", "space_group": "P-1", "property": "electric field gradients and quadrupole couplings", "method": {"name": "r²SCAN", "program": "dft", "known_error": "In our tests on 74 crystals, 83 quadrupole couplings of various elements lay typically 10% from the measured ones, and within 25% four times in five, though small ones can be far off."}, "notes": ["The gradients are for atoms at rest. Vzz is the tensor's principal value of largest size. A coupling is the size of eQVzz/h, for the isotope's tabulated quadrupole moment Q (Stone, IAEA, INDC(NDS)-0833, 2021). A site's number counts its element's sites in the structure's order.", "Spin–orbit coupling is left out, which can move the gradients at and beside Yb. In our tests it moved some heavy elements' by next to nothing, and Bi's in Bi₂Se₃ by over half.", "The remaining notes are on the crystal's structure and ground state.", "r²SCAN binds trivalent Yb too weakly, by about 0.6 eV for each Yb atom beyond its usual error, and divalent YbCl₂ by 0.4, in our tests against measurement.", "r²SCAN puts ytterbium's filled 4f states too high, so the real gap may be much wider than r²SCAN's."], "caution": "Some of these results are doubtful; see the notes after them.", "structure": {"cell": {"a": 5.414, "b": 7.139, "c": 8.858, "alpha": 68.79, "beta": 89.29, "gamma": 88.83}, "sites": [["Na", "2i", 0.2311, 0.202, 0.0193], ["Na", "2i", 0.2639, 0.126, 0.4475], ["Yb", "2i", 0.263, 0.7391, 0.2847], ["P", "2i", 0.2111, 0.576, 0.6917], ["P", "2i", 0.2524, 0.8871, 0.8262], ["O", "2i", 0.0423, 0.0007, 0.7156], ["O", "2i", 0.0637, 0.4374, 0.3362], ["O", "2i", 0.2192, 0.8755, 0], ["O", "2i", 0.2297, 0.6529, 0.8437], ["O", "2i", 0.3389, 0.7313, 0.5481], ["O", "2i", 0.3397, 0.3717, 0.7551], ["O", "2i", 0.4916, 0.0468, 0.2412]], "relaxed_in": "r²SCAN", "starting_structure": "a guess, made by putting other elements into another crystal's structure, and relaxing or resizing it with learned potentials"}, "values": {"sites": {"Na1": {"Vzz_1e21_V_per_m2": -1.22, "asymmetry": 0.6, "Vzz_axis": "at 22° to its shortest bond (to O)", "isotope": "23Na", "quadrupole_coupling_size_MHz": 3.07, "highest_NQR_line_MHz": 1.62}, "Na2": {"Vzz_1e21_V_per_m2": 0.46, "asymmetry": 0.45, "Vzz_axis": "at 69° to its shortest bond (to O)", "isotope": "23Na", "quadrupole_coupling_size_MHz": 1.15, "highest_NQR_line_MHz": 0.593}, "Yb": {"Vzz_1e21_V_per_m2": null}, "P1": {"Vzz_1e21_V_per_m2": 5.89, "asymmetry": 0.05}, "P2": {"Vzz_1e21_V_per_m2": 5.88, "asymmetry": 0.13}, "O1": {"Vzz_1e21_V_per_m2": 8.31, "asymmetry": 0.11, "isotope": "17O", "quadrupole_coupling_size_MHz": 5.14, "highest_NQR_line_MHz": 1.54}, "O2": {"Vzz_1e21_V_per_m2": 8.13, "asymmetry": 0.05, "isotope": "17O", "quadrupole_coupling_size_MHz": 5.03, "highest_NQR_line_MHz": 1.51}, "O3": {"Vzz_1e21_V_per_m2": 8.44, "asymmetry": 0.14, "isotope": "17O", "quadrupole_coupling_size_MHz": 5.22, "highest_NQR_line_MHz": 1.56}, "O4": {"Vzz_1e21_V_per_m2": 11.9, "asymmetry": 0.62, "isotope": "17O", "quadrupole_coupling_size_MHz": 7.38, "highest_NQR_line_MHz": 2.08}, "O5": {"Vzz_1e21_V_per_m2": 8.1, "asymmetry": 0.19, "isotope": "17O", "quadrupole_coupling_size_MHz": 5.02, "highest_NQR_line_MHz": 1.49}, "O6": {"Vzz_1e21_V_per_m2": 8.15, "asymmetry": 0.15, "isotope": "17O", "quadrupole_coupling_size_MHz": 5.04, "highest_NQR_line_MHz": 1.51}, "O7": {"Vzz_1e21_V_per_m2": 8.19, "asymmetry": 0.04, "isotope": "17O", "quadrupole_coupling_size_MHz": 5.07, "highest_NQR_line_MHz": 1.52}}}, "ground_state": {"method": "r²SCAN", "program": "dft", "energy_above_hull_meV_per_atom": 56, "magnetic_order": "none"}, "notes_on_the_results": {"notes": ["In 10²¹ V/m², Vzz comes out as −6.53 (asymmetry 0.83) at Yb. That isn't given as a value, since the f shell may be partly filled, and this calculation can't be relied on for which of its orbitals are filled.", "Where the asymmetry is near 1, Vzz's sign and axis say little.", "The remaining notes are on the crystal's structure and ground state.", "Spin–orbit coupling takes the ground state's density of states at the Fermi level from 0.00 to 1.27 per eV per atom."]}, "run_times": {"this_property": ["r²SCAN single point with electric field gradients, 2 runs (24 atoms): 36 s (300 k-points) and 65 s (648 k-points) on 16 vCPUs (AMD EPYC)."]}}